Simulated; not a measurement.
{"formula": "ScMg6Ag", "space_group": "P-6m2", "property": "orbital make-up of the electronic states", "method": {"name": "r²SCAN, with Löwdin's projections of the states", "program": "our DFT code", "known_error": "In our tests on 61 crystals, our DFT code and VASP agreed within 0.05 eV on a centre and 1 point on a share nine times in ten, but another choice of orbitals often changes a share by 10 to 60% of itself, and typically moves a centre by 0.1 eV, or by 0.3 for an early metal's d and 0.7 for a metal's p."}, "notes": ["Our DFT code projects the states on free atoms' orbitals, made orthogonal by Löwdin's method, and our own script averages over energy, so counts and shares are approximate.", "A shell's centre is the mean energy of the middle 80% of its filled states, over all its element's atoms, and its marks are the means around their 10% and 90% points. Its count includes its share of the bonds, so a formally empty shell has one too.", "Energies are from the Fermi level, and states are counted down to −12 eV, or −17 for Sc 3d. A shell may have gaps between its marks, so its centre is a mean and needn't be a level. Weight in a distant band can pull a mark far out, and the centre too.", "Densities of states are of both spins, and are converged to about 5%, except beside narrow peaks and in dips. Those at the Fermi level are averaged over about 0.1 eV, so beside a steep edge they take in its tail.", "The d shell of Sc is wide enough to take in part of the neighbours' states, so its weight in the filled states and at the Fermi level can be too high."], "caution": "Some of these results are doubtful; see the notes after them.", "structure": {"cell": {"a": 6.348, "c": 4.987}, "sites": [["Sc", "1a", 0, 0, 0], ["Mg", "3j", 0.499, 0.501, 0], ["Mg", "3k", 0.8336, 0.1664, 0.5], ["Ag", "1d", "1/3", "2/3", 0.5]], "relaxed_in": "r²SCAN", "starting_structure": "a calculated one from the Open Quantum Materials Database"}, "values": {"filled_shells": {"Sc 3d": {"electrons_per_atom": 2.3, "centre_eV": -1.02, "lower_mark_eV": -2.9, "upper_mark_eV": -0.2}, "Ag 4d": {"electrons_per_atom": 9.9, "centre_eV": -5.04, "lower_mark_eV": -5.2, "upper_mark_eV": -4.6}}, "states_at_the_fermi_level_per_eV_per_atom": 0.47, "mean_states_per_eV_per_atom_in_ranges_from_the_fermi_level": {"−1.5 to 0 eV": 0.48, "−0.3 to 0 eV": 0.45, "0 to 0.3 eV": 0.55, "0 to 1.5 eV": 0.63}, "shares_at_the_fermi_level_percent": {"Sc 3d": 40, "Ag 4d": 1, "the rest": 59}, "states_at_the_fermi_level_per_eV_per_atom_of_its_element": {"Sc 3d": 1.52, "Ag 4d": 0.042}}, "ground_state": {"method": "r²SCAN", "program": "our DFT code", "energy_above_hull_meV_per_atom": 84, "magnetic_order": "none"}, "notes_on_the_results": {"notes": ["Within 1.5 eV of the Fermi level the density of states, per eV and atom and averaged over about 0.1 eV, is highest (0.83) at +0.35 eV. Within 1.5 eV of the Fermi level it is lowest (0.32) at −1.45 eV.", "The rest of the states lies in shells that aren't named, such as most elements' outer s, or in no orbital, as between the atoms. At the Fermi level it is so large that the named shells are a poor description. Most metals' empty p shells aren't projected on, so their neighbours' counts and shares take in part of that weight."]}, "run_times": {"this_property": ["Our DFT code, r²SCAN single point with density of states (8 atoms, 7×7×7 k-mesh, 1,872-point k-mesh for the density of states): 74 s on 4 vCPUs (Intel Xeon)."]}}